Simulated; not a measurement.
{"material": "Be on BP(001)", "family": "semiconductors under one contact", "design": {"semiconductor": "BP", "face": "(001)", "contact": "Be"}, "name": "Be on BP(001)", "semiconductor": "BP", "semiconductor_face": "(001)", "contact": "Be", "contact_structure": "hcp", "contact_space_group": "P6_3/mmc", "spin": "none, so any magnetic order is left out", "terminating_element": null, "segregated_element": null, "method": "Periodic cells of alternating semiconductor and contact, each with two interfaces and its own orientation of the contact, which takes the strain. The learned potential PET-MAD chose each cell's endings and arrangement. Our DFT code then relaxed all but the semiconductor's middle in r²SCAN (PAW, 480 eV). A barrier joins r²SCAN's Fermi level to the bulk's HSE06 band edges through the electrostatic potential in that middle, with spin–orbit coupling in the valence edge. It and the interface energy are means of the cell's two interfaces. The interface energy is against the bulk semiconductor and the strained contact, whose strain energy is the learned potential's, at the chemical potentials given, which are in the middle of any range that is left free, and against the pure element for any added atoms. That with no reservoir has each cell at the potentials that favour it least, of those that the two crystals allow. A relaxation has settled once its forces are under 0.12 eV/Å and the next step promises under 0.03 eV, or once they are under 0.35 eV/Å and two steps have gained under 0.03 eV.", "check_against_measurements": {"summary": "The calculated electron barriers were compared with 84 published values, for cleanly laid metals and a few silicides on 16 semiconductors, and their difference between two semiconductors under one contact was 0.42 eV off (root mean square), or 0.38 eV without two partly finished cases. Diamond, SiC, GaN and ZnO were then set aside, as their barriers had been 0.6 to 1.2 eV off in separate checks of changing the contact, and on the other eleven it was 0.30 eV off, against 0.58 eV for predicting none, with barriers that were 0.16 eV too low on average, and nearly 0.4 eV on ZnS, ZnTe and CdTe. The difference between two contacts on one III–V crystal was worse than predicting none, and so was that between two nitrides or other such compounds on Si or Ge. On Ge, counting a later comparison, six of the seven contacts that were calculated under 0.35 eV measure 0.49 to 0.60. The ordered alloys, InAs, GaSb, AlSb, AlP, BP, BAs, BeTe, CdSe, the polar faces of CdS, compound contacts on any of these but Si and Ge, hole barriers, interface energies and the effect of changing the face are unchecked.", "properties": {"electron barrier": {"bar": "missed, with an error in a change of 0.42 eV, against a bar of 0.40 and 1.50 for predicting no change, once two partly finished cases are counted", "least_change_taken_as_resolved": "0.45 eV"}}, "failed": {"a barrier's change between two contacts on one III–V crystal": "an error in a change of 0.22 eV, against a bar of 0.40 and 0.17 for predicting no change", "a barrier's change between two nitrides or other such compounds on Si or Ge": "an error in a change of 0.36 eV, against a bar of 0.40 and 0.26 for predicting no change"}}, "notes": ["every interface is clean and at 0 K; the search lets the outer 3 to 4 Å of each crystal mix, which for a reactive metal can take up most or all of the contact, as that may be only 11 Å thick", "the search is short and can miss the lowest arrangement, and the barriers have no image lowering or band bending", "the k-mesh is shifted to leave out the zone's centre, so states at a band's very edge aren't sampled; a negative barrier means that the Fermi level lies in the band, and its size is rough", "VASP supplied the band edges' small steps from the k-mesh to the true extrema, and the spin–orbit shift"], "caution": "Some of these results are doubtful; see the notes after them.", "electron_barrier_eV": 0.91, "hole_barrier_eV": 1.04, "hse06_band_gap_eV": 1.95, "interface_energy_J_per_m2": 2.0, "interface_energy_with_no_reservoir_J_per_m2": 2.41, "values_are": "means over the cells", "cells_without_a_result": 0, "barrier_standard_error_eV": 0.1, "barrier_standard_error_is": "from these cells' scatter", "chemical_potentials_against_the_elements_eV": {"B": -0.48, "P": -0.48, "Be": 0.0}, "cells": [{"contact_face": "(10-10)", "contact_strains_percent": [5.5, 0.6], "area_angstrom2": 51.3, "formula": "B45Be74P50", "electron_barrier_eV": 1.17, "hole_barrier_eV": 0.77, "interface_energy_J_per_m2": 2.04, "rough_electron_barriers_at_the_semiconductors_upper_and_lower_faces_from_the_field_in_its_middle_eV": [1.25, 1.09], "k_mesh": [4, 4, 1], "largest_force_eV_per_angstrom": 0.091, "relaxation_settled": true, "thickest_mixed_layer_angstrom": 0.0, "contact_atoms": 74, "contact_atoms_over_3.6_angstrom_from_the_semiconductors": 52, "structure_from_the_learned_potential": {"lattice_angstrom": [[3.205, 6.409, 0.0], [-6.409, 3.205, 0.0], [0.128, 0.983, 34.959]], "species": ["Be", "Be", "Be", "Be", "Be", "Be", "Be", "Be", "Be", "Be", "Be", "Be", "Be", "Be", "Be", "Be", "Be", "Be", "Be", "Be", "Be", "Be", "P", "P", "P", "P", "P", "B", "B", "B", "B", "B", "P", "P", "P", "P", "P", "B", "B", "B", "B", "B", "P", "P", "P", "P", "P", "B", "B", "B", "B", "B", "P", "P", "P", "P", "P", "B", "B", "B", "B", "B", "P", "P", "P", "P", "P", "B", "B", "B", "B", "B", "P", "P", "P", "P", "P", "B", "B", "B", "B", "B", "P", "P", "P", "P", "P", "B", "B", "B", "B", "B", "P", "P", "P", "P", "P", "B", "B", "B", "B", "B", "P", "P", "P", "P", "P", "B", "B", "B", "B", "B", "P", "P", "P", "P", "P", "Be", "Be", "Be", "Be", "Be", "Be", "Be", "Be", "Be", "Be", "Be", "Be", "Be", "Be", "Be", "Be", "Be", "Be", "Be", "Be", "Be", "Be", "Be", "Be", "Be", "Be", "Be", "Be", "Be", "Be", "Be", "Be", "Be", "Be", "Be", "Be", "Be", "Be", "Be", "Be", "Be", "Be", "Be", "Be", "Be", "Be", "Be", "Be", "Be", "Be", "Be", "Be"], "cartesian_positions_angstrom": [[-2.629, 5.114, -14.305], [-0.563, 1.28, -14.312], [1.606, 5.597, -14.223], [-1.593, 7.209, -14.224], [0.57, 3.47, -14.24], [-3.763, 2.927, -14.241], [-1.597, 3.196, -13.786], [-4.801, 4.801, -13.781], [-2.697, 9.044, -13.658], [-3.699, 6.97, -13.659], [0.516, 7.457, -13.621], [-0.5, 5.354, -13.621], [-3.162, 4.074, -12.46], [-0.031, 2.316, -12.466], [2.128, 6.673, -12.295], [-2.116, 6.136, -12.297], [1.114, 4.566, -12.262], [-1.099, 8.238, -12.261], [-5.257, 3.791, -11.948], [-4.343, 5.812, -11.949], [-2.068, 2.195, -11.915], [-1.124, 4.2, -11.924], [1.609, 5.943, -10.279], [-1.602, 6.88, -10.281], [-1.602, 3.205, -10.167], [-4.783, 2.8, -10.14], [1.58, 3.608, -10.146], [0.002, 6.411, -9.164], [-3.216, 9.499, -9.073], [-3.191, 6.526, -9.076], [-0.014, 3.22, -9.057], [-3.189, 3.191, -9.055], [0.021, 1.568, -8.001], [-3.223, 4.844, -8.003], [-0.058, 4.83, -7.939], [-3.142, 1.58, -7.937], [-3.203, 8.012, -7.838], [-4.805, 4.808, -6.834], [-1.566, 1.588, -6.809], [-1.636, 4.823, -6.811], [1.568, 4.818, -6.782], [-1.565, 8.0, -6.781], [-4.783, 3.21, -5.675], [1.58, 3.2, -5.675], [1.608, 6.412, -5.656], [-1.601, 3.206, -5.685], [-1.606, 6.406, -5.655], [0.001, 6.41, -4.527], [-3.195, 3.206, -4.535], [-3.216, 6.41, -4.536], [0.012, -0.0, -4.536], [-0.007, 3.205, -4.535], [-3.205, 1.602, -3.399], [-3.205, 4.807, -3.399], [-3.205, 8.012, -3.399], [0.0, 1.602, -3.399], [0.0, 4.807, -3.399], [1.602, 4.807, -2.266], [-1.602, 1.602, -2.266], [-1.602, 4.807, -2.266], [-1.602, 8.012, -2.266], [-4.807, 4.807, -2.266], [1.602, 6.409, -1.133], [-1.602, 3.205, -1.133], [-1.602, 6.409, -1.133], [-4.807, 3.205, -1.133], [1.602, 3.205, -1.133], [-3.205, 6.409, 0.0], [0.0, 0.0, 0.0], [0.0, 3.205, 0.0], [0.0, 6.409, 0.0], [-3.205, 3.205, 0.0], [-3.205, 8.012, 1.133], [0.0, 1.602, 1.133], [0.0, 4.807, 1.133], [-3.205, 1.602, 1.133], [-3.205, 4.807, 1.133], [-1.602, 4.807, 2.266], [-1.602, 8.012, 2.266], [-4.807, 4.807, 2.266], [1.602, 4.807, 2.266], [-1.602, 1.602, 2.266], [-1.602, 6.409, 3.399], [-4.807, 3.205, 3.399], [1.602, 3.205, 3.399], [1.602, 6.409, 3.399], [-1.602, 3.205, 3.399], [-0.0, 3.205, 4.525], [0.002, 6.408, 4.544], [-3.207, 3.199, 4.531], [-3.202, 6.414, 4.53], [-0.001, 0.001, 4.544], [0.005, 4.792, 5.669], [-3.204, 1.604, 5.687], [-3.204, 4.807, 5.645], [-3.211, 8.008, 5.686], [-0.007, 1.617, 5.668], [-4.8, 4.848, 6.765], [-1.609, 4.766, 6.769], [-1.606, 8.009, 6.826], [-1.596, 1.61, 6.832], [1.593, 4.802, 6.834], [-4.822, 3.287, 7.893], [-1.588, 6.323, 7.904], [1.596, 6.412, 7.971], [-1.613, 3.216, 7.983], [-4.798, 6.396, 7.982], [-3.275, 3.244, 9.066], [0.02, 0.036, 9.065], [-3.141, 6.365, 9.071], [-0.025, 6.375, 9.086], [0.003, 3.206, 9.138], [-2.759, 8.011, 10.079], [-0.46, 8.02, 10.102], [-0.267, 1.625, 10.309], [-3.214, 4.79, 10.334], [0.261, 4.79, 10.318], [2.164, 4.898, 11.496], [-2.145, 1.593, 11.526], [-4.99, 4.819, 11.55], [-1.435, 4.714, 11.563], [-0.405, 2.265, 12.84], [0.579, 4.467, 12.859], [-1.428, 8.216, 12.89], [-3.525, 3.934, 12.92], [-2.548, 6.052, 13.018], [1.741, 6.552, 13.084], [-0.436, 6.316, 13.504], [-4.697, 5.796, 13.54], [-5.658, 3.681, 13.516], [-3.638, 7.93, 13.571], [-2.51, 2.008, 13.6], [-1.455, 4.188, 13.622], [-1.99, 7.148, 14.869], [0.138, 3.383, 14.895], [-0.884, 1.264, 14.895], [-4.116, 2.844, 14.892], [-3.087, 4.97, 14.894], [1.155, 5.497, 14.915], [-4.144, 6.86, 15.462], [-0.96, 5.26, 15.487], [-5.19, 4.712, 15.486], [-1.989, 3.107, 15.479], [-3.075, 8.988, 15.452], [0.153, 7.391, 15.476], [-2.544, 6.056, 16.843], [0.669, 4.458, 16.839], [-3.595, 3.916, 16.839], [-0.394, 2.307, 16.834], [-1.466, 8.18, 16.822], [1.744, 6.592, 16.85], [-4.674, 5.784, 17.392], [-1.465, 4.189, 17.403], [-5.735, 3.635, 17.405], [-2.54, 2.044, 17.423], [-3.6, 7.935, 17.411], [-0.397, 6.324, 17.41], [-3.07, 4.982, 18.755], [0.137, 3.384, 18.758], [-4.144, 2.839, 18.78], [-0.934, 1.24, 18.755], [-1.994, 7.13, 18.758], [1.21, 5.522, 18.777], [-5.215, 4.704, 19.311], [-2.017, 3.096, 19.334], [-3.069, 8.991, 19.377], [0.137, 7.389, 19.38], [-4.127, 6.864, 19.306], [-0.919, 5.271, 19.337]]}, "structure_relaxed_in_r2scan": {"lattice_angstrom": [[3.205, 6.409, 0.0], [-6.409, 3.205, 0.0], [0.127, 0.971, 34.998]], "species": ["Be", "Be", "Be", "Be", "Be", "Be", "Be", "Be", "Be", "Be", "Be", "Be", "Be", "Be", "Be", "Be", "Be", "Be", "Be", "Be", "Be", "Be", "P", "P", "P", "P", "P", "B", "B", "B", "B", "B", "P", "P", "P", "P", "P", "B", "B", "B", "B", "B", "P", "P", "P", "P", "P", "B", "B", "B", "B", "B", "P", "P", "P", "P", "P", "B", "B", "B", "B", "B", "P", "P", "P", "P", "P", "B", "B", "B", "B", "B", "P", "P", "P", "P", "P", "B", "B", "B", "B", "B", "P", "P", "P", "P", "P", "B", "B", "B", "B", "B", "P", "P", "P", "P", "P", "B", "B", "B", "B", "B", "P", "P", "P", "P", "P", "B", "B", "B", "B", "B", "P", "P", "P", "P", "P", "Be", "Be", "Be", "Be", "Be", "Be", "Be", "Be", "Be", "Be", "Be", "Be", "Be", "Be", "Be", "Be", "Be", "Be", "Be", "Be", "Be", "Be", "Be", "Be", "Be", "Be", "Be", "Be", "Be", "Be", "Be", "Be", "Be", "Be", "Be", "Be", "Be", "Be", "Be", "Be", "Be", "Be", "Be", "Be", "Be", "Be", "Be", "Be", "Be", "Be", "Be", "Be"], "cartesian_positions_angstrom": [[-2.639, 5.114, -14.311], [-0.564, 1.296, -14.316], [1.598, 5.601, -14.243], [-1.595, 7.217, -14.236], [0.562, 3.48, -14.282], [-3.76, 2.936, -14.285], [-1.601, 3.203, -13.784], [-4.804, 4.808, -13.757], [-2.692, 9.054, -13.653], [-3.709, 6.977, -13.643], [0.52, 7.45, -13.626], [-0.516, 5.37, -13.628], [-3.171, 4.038, -12.488], [-0.028, 2.369, -12.484], [2.116, 6.659, -12.311], [-2.111, 6.157, -12.306], [1.048, 4.53, -12.325], [-1.046, 8.288, -12.324], [-5.265, 3.801, -11.926], [-4.343, 5.812, -11.926], [-2.062, 2.204, -11.921], [-1.14, 4.203, -11.923], [1.615, 5.95, -10.256], [-1.614, 6.862, -10.254], [-1.598, 3.204, -10.153], [-4.809, 2.824, -10.107], [1.609, 3.58, -10.103], [0.001, 6.407, -9.171], [-3.228, 9.506, -9.049], [-3.178, 6.512, -9.046], [0.002, 3.206, -9.049], [-3.201, 3.198, -9.051], [0.022, 1.571, -7.98], [-3.223, 4.834, -7.98], [-0.053, 4.824, -7.942], [-3.148, 1.582, -7.942], [-3.203, 8.01, -7.83], [-4.805, 4.805, -6.82], [-1.571, 1.588, -6.809], [-1.63, 4.819, -6.809], [1.567, 4.817, -6.78], [-1.564, 8.001, -6.78], [-4.782, 3.209, -5.67], [1.58, 3.199, -5.671], [1.607, 6.413, -5.656], [-1.601, 3.204, -5.682], [-1.606, 6.405, -5.657], [-0.0, 6.409, -4.528], [-3.195, 3.204, -4.533], [-3.215, 6.41, -4.535], [0.011, -0.002, -4.536], [-0.008, 3.204, -4.533], [-3.205, 1.602, -3.399], [-3.205, 4.807, -3.399], [-3.205, 8.012, -3.399], [0.0, 1.602, -3.399], [0.0, 4.807, -3.399], [1.602, 4.807, -2.266], [-1.602, 1.602, -2.266], [-1.602, 4.807, -2.266], [-1.602, 8.012, -2.266], [-4.807, 4.807, -2.266], [1.602, 6.409, -1.133], [-1.602, 3.205, -1.133], [-1.602, 6.409, -1.133], [-4.807, 3.205, -1.133], [1.602, 3.205, -1.133], [-3.205, 6.409, 0.0], [0.0, 0.0, 0.0], [0.0, 3.205, 0.0], [0.0, 6.409, 0.0], [-3.205, 3.205, 0.0], [-3.205, 8.012, 1.133], [0.0, 1.602, 1.133], [0.0, 4.807, 1.133], [-3.205, 1.602, 1.133], [-3.205, 4.807, 1.133], [-1.602, 4.807, 2.266], [-1.602, 8.012, 2.266], [-4.807, 4.807, 2.266], [1.602, 4.807, 2.266], [-1.602, 1.602, 2.266], [-1.602, 6.409, 3.399], [-4.807, 3.205, 3.399], [1.602, 3.205, 3.399], [1.602, 6.409, 3.399], [-1.602, 3.205, 3.399], [0.001, 3.207, 4.524], [0.002, 6.409, 4.543], [-3.207, 3.202, 4.532], [-3.201, 6.414, 4.531], [0.0, 0.005, 4.542], [0.008, 4.794, 5.669], [-3.201, 1.606, 5.686], [-3.202, 4.81, 5.648], [-3.205, 8.013, 5.683], [-0.003, 1.62, 5.667], [-4.798, 4.85, 6.77], [-1.605, 4.772, 6.772], [-1.602, 8.014, 6.826], [-1.593, 1.615, 6.831], [1.602, 4.803, 6.833], [-4.812, 3.292, 7.894], [-1.587, 6.33, 7.901], [1.606, 6.417, 7.962], [-1.607, 3.22, 7.977], [-4.789, 6.402, 7.977], [-3.258, 3.246, 9.068], [0.031, 0.038, 9.066], [-3.142, 6.378, 9.075], [-0.019, 6.382, 9.075], [0.01, 3.217, 9.121], [-2.774, 8.015, 10.07], [-0.421, 8.025, 10.074], [-0.23, 1.648, 10.285], [-3.197, 4.799, 10.333], [0.248, 4.791, 10.287], [2.136, 4.979, 11.473], [-2.104, 1.51, 11.489], [-4.971, 4.825, 11.543], [-1.416, 4.785, 11.558], [-0.414, 2.258, 12.805], [0.593, 4.459, 12.874], [-1.465, 8.183, 13.001], [-3.551, 3.898, 12.894], [-2.541, 6.066, 13.019], [1.72, 6.541, 13.079], [-0.461, 6.3, 13.489], [-4.698, 5.794, 13.509], [-5.664, 3.664, 13.477], [-3.651, 7.924, 13.542], [-2.512, 1.996, 13.567], [-1.478, 4.153, 13.588], [-2.016, 7.109, 14.923], [0.129, 3.369, 14.87], [-0.914, 1.23, 14.908], [-4.126, 2.854, 14.907], [-3.093, 4.968, 14.876], [1.171, 5.523, 14.926], [-4.169, 6.854, 15.456], [-0.964, 5.246, 15.473], [-5.2, 4.706, 15.468], [-1.99, 3.092, 15.477], [-3.074, 8.982, 15.436], [0.138, 7.385, 15.454], [-2.559, 6.042, 16.827], [0.658, 4.445, 16.822], [-3.604, 3.915, 16.818], [-0.395, 2.31, 16.81], [-1.471, 8.18, 16.823], [1.732, 6.581, 16.83], [-4.683, 5.78, 17.398], [-1.471, 4.175, 17.402], [-5.736, 3.635, 17.41], [-2.542, 2.034, 17.434], [-3.61, 7.923, 17.42], [-0.41, 6.324, 17.417], [-3.076, 4.978, 18.744], [0.127, 3.373, 18.749], [-4.15, 2.838, 18.785], [-0.94, 1.231, 18.768], [-2.006, 7.122, 18.776], [1.208, 5.522, 18.777], [-5.223, 4.7, 19.337], [-2.022, 3.088, 19.352], [-3.075, 8.979, 19.392], [0.128, 7.384, 19.383], [-4.129, 6.864, 19.334], [-0.926, 5.264, 19.345]]}}, {"contact_face": "(10-10)", "contact_strains_percent": [0.1, -4.6], "area_angstrom2": 61.6, "formula": "B54Be88P61", "electron_barrier_eV": 0.97, "hole_barrier_eV": 0.97, "interface_energy_J_per_m2": 1.98, "rough_electron_barriers_at_the_semiconductors_upper_and_lower_faces_from_the_field_in_its_middle_eV": [0.88, 1.06], "k_mesh": [4, 4, 1], "largest_force_eV_per_angstrom": 0.104, "relaxation_settled": true, "thickest_mixed_layer_angstrom": 0.0, "contact_atoms": 88, "contact_atoms_over_3.6_angstrom_from_the_semiconductors": 57, "structure_from_the_learned_potential": {"lattice_angstrom": [[3.205, 6.409, 0.0], [-6.409, 6.409, 0.0], [1.264, -0.5, 34.431]], "species": ["Be", "Be", "Be", "Be", "Be", "Be", "Be", "Be", "Be", "Be", "Be", "Be", "Be", "Be", "Be", "Be", "Be", "Be", "Be", "Be", "Be", "Be", "Be", "Be", "Be", "Be", "Be", "Be", "P", "P", "P", "P", "P", "P", "P", "B", "B", "B", "B", "B", "B", "P", "P", "P", "P", "P", "P", "B", "B", "B", "B", "B", "B", "P", "P", "P", "P", "P", "P", "B", "B", "B", "B", "B", "B", "P", "P", "P", "P", "P", "P", "B", "B", "B", "B", "B", "B", "P", "P", "P", "P", "P", "P", "B", "B", "B", "B", "B", "B", "P", "P", "P", "P", "P", "P", "B", "B", "B", "B", "B", "B", "P", "P", "P", "P", "P", "P", "B", "B", "B", "B", "B", "B", "P", "P", "P", "P", "P", "P", "B", "B", "B", "B", "B", "B", "P", "P", "P", "P", "P", "P", "B", "B", "B", "B", "B", "B", "P", "P", "P", "P", "P", "P", "Be", "Be", "Be", "Be", "Be", "Be", "Be", "Be", "Be", "Be", "Be", "Be", "Be", "Be", "Be", "Be", "Be", "Be", "Be", "Be", "Be", "Be", "Be", "Be", "Be", "Be", "Be", "Be", "Be", "Be", "Be", "Be", "Be", "Be", "Be", "Be", "Be", "Be", "Be", "Be", "Be", "Be", "Be", "Be", "Be", "Be", "Be", "Be", "Be", "Be", "Be", "Be", "Be", "Be", "Be", "Be", "Be", "Be", "Be", "Be"], "cartesian_positions_angstrom": [[-2.471, 4.089, -15.045], [-4.056, 5.684, -15.047], [-3.264, 9.699, -15.019], [-0.076, 6.494, -15.007], [-0.866, 2.512, -14.998], [-5.668, 7.258, -14.988], [-1.654, 8.087, -14.994], [1.544, 4.893, -14.89], [-0.45, 9.339, -13.761], [-4.486, 8.48, -13.751], [-2.864, 6.846, -13.762], [1.148, 7.688, -13.737], [-2.072, 10.923, -13.698], [-1.269, 5.276, -13.698], [0.3, 3.712, -13.633], [2.75, 6.098, -13.551], [-2.509, 8.867, -13.131], [-3.254, 4.884, -13.117], [-0.03, 1.698, -13.101], [-0.804, 7.371, -12.981], [0.693, 5.728, -12.932], [-4.065, 10.419, -12.903], [-1.695, 3.202, -12.871], [-4.83, 6.518, -12.879], [1.506, 7.529, -11.674], [-1.68, 11.203, -11.601], [-1.541, 4.848, -11.61], [-4.182, 8.365, -11.583], [-1.899, 8.04, -11.279], [-1.586, 3.015, -10.405], [-4.802, 6.569, -10.346], [1.675, 3.634, -10.202], [1.575, 5.986, -10.175], [-1.657, 6.268, -10.115], [-1.567, 9.77, -10.104], [0.004, 3.218, -9.171], [-3.19, 12.808, -9.122], [-3.134, 3.185, -9.104], [-3.267, 6.393, -9.058], [-0.009, 6.344, -9.039], [-3.19, 9.711, -9.004], [0.004, 1.612, -8.011], [0.026, 7.994, -7.963], [-3.223, 8.032, -7.952], [-3.204, 4.789, -7.933], [-0.049, 4.765, -7.92], [-3.158, 11.266, -7.882], [-1.598, 8.013, -6.826], [-1.586, 1.609, -6.828], [-4.818, 8.013, -6.823], [1.597, 4.814, -6.807], [-1.619, 4.801, -6.779], [-4.784, 4.803, -6.766], [-1.608, 3.195, -5.666], [-1.602, 6.416, -5.673], [-1.599, 9.602, -5.663], [-4.795, 6.419, -5.665], [1.599, 3.204, -5.678], [1.603, 6.418, -5.677], [3.208, 6.409, -4.537], [-0.001, 3.205, -4.536], [0.001, 6.415, -4.537], [0.0, 9.607, -4.529], [-3.199, 6.417, -4.53], [-3.207, 9.609, -4.536], [0.0, 1.602, -3.399], [0.0, 4.807, -3.399], [0.0, 8.012, -3.399], [-3.205, 4.807, -3.399], [-3.205, 8.012, -3.399], [-3.205, 11.216, -3.399], [-1.602, 11.216, -2.266], [-4.807, 8.012, -2.266], [1.602, 4.807, -2.266], [1.602, 8.012, -2.266], [-1.602, 4.807, -2.266], [-1.602, 8.012, -2.266], [-4.807, 6.409, -1.133], [1.602, 3.205, -1.133], [1.602, 6.409, -1.133], [-1.602, 3.205, -1.133], [-1.602, 6.409, -1.133], [-1.602, 9.614, -1.133], [0.0, 9.614, 0.0], [-3.205, 6.409, 0.0], [-3.205, 9.614, 0.0], [3.205, 6.409, 0.0], [0.0, 3.205, 0.0], [0.0, 6.409, 0.0], [-3.205, 4.807, 1.133], [-3.205, 8.012, 1.133], [-3.205, 11.216, 1.133], [0.0, 1.602, 1.133], [0.0, 4.807, 1.133], [0.0, 8.012, 1.133], [1.602, 8.012, 2.266], [-1.602, 4.807, 2.266], [-1.602, 8.012, 2.266], [-1.602, 11.216, 2.266], [-4.807, 8.012, 2.266], [1.602, 4.807, 2.266], [-1.602, 3.205, 3.399], [-1.602, 6.409, 3.399], [-1.602, 9.614, 3.399], [-4.807, 6.409, 3.399], [1.602, 3.205, 3.399], [1.602, 6.409, 3.399], [3.205, 6.41, 4.542], [-0.007, 3.206, 4.53], [0.007, 6.407, 4.531], [-0.0, 9.613, 4.542], [-3.212, 6.41, 4.53], [-3.198, 9.612, 4.531], [-0.004, 1.613, 5.676], [-0.0, 4.806, 5.662], [0.001, 8.0, 5.675], [-3.208, 4.817, 5.675], [-3.206, 8.01, 5.662], [-3.204, 11.205, 5.674], [-1.61, 7.973, 6.796], [-1.596, 4.844, 6.795], [-4.801, 8.049, 6.795], [1.594, 4.769, 6.796], [-1.604, 11.215, 6.82], [1.6, 8.01, 6.821], [-4.807, 6.474, 7.909], [-1.608, 9.546, 7.911], [-1.602, 3.27, 7.91], [1.598, 6.342, 7.913], [1.6, 3.203, 8.012], [-1.605, 6.407, 8.012], [-0.003, 9.613, 9.013], [3.203, 6.409, 9.015], [-3.261, 6.434, 9.123], [-3.155, 9.586, 9.126], [-0.055, 3.231, 9.124], [0.051, 6.384, 9.125], [-0.406, 1.571, 10.147], [0.403, 8.045, 10.149], [-2.804, 11.247, 10.149], [-3.612, 4.774, 10.146], [-3.209, 8.008, 10.362], [-0.004, 4.807, 10.361], [-1.2, 8.082, 11.598], [2.01, 4.88, 11.605], [-5.23, 7.924, 11.609], [-2.022, 4.721, 11.6], [-3.21, 7.996, 12.666], [-0.004, 4.791, 12.665], [-3.96, 3.953, 12.804], [-0.754, 0.747, 12.809], [0.749, 8.832, 12.795], [-2.456, 12.037, 12.802], [-4.808, 9.6, 13.034], [-1.605, 6.396, 13.028], [-3.593, 5.987, 13.493], [-0.386, 2.784, 13.494], [-2.821, 10.002, 13.5], [0.386, 6.797, 13.492], [-5.193, 7.572, 13.634], [-1.988, 4.367, 13.622], [-1.222, 8.418, 13.625], [1.986, 5.212, 13.634], [-1.604, 11.199, 14.775], [1.602, 7.995, 14.773], [-3.983, 8.802, 14.89], [-0.775, 5.594, 14.876], [-2.432, 7.19, 14.879], [0.779, 3.985, 14.888], [-0.001, 9.596, 14.896], [-3.205, 12.8, 14.908], [-0.404, 7.59, 15.492], [-2.804, 5.194, 15.497], [-1.997, 9.21, 15.514], [-4.415, 6.778, 15.524], [-3.606, 10.796, 15.516], [0.403, 1.991, 15.51], [1.208, 6.007, 15.516], [-1.208, 3.577, 15.508], [-1.605, 6.394, 16.835], [-0.812, 10.404, 16.836], [-3.205, 7.998, 16.826], [-2.401, 11.994, 16.845], [-4.804, 9.597, 16.858], [2.403, 7.196, 16.84], [0.006, 4.79, 16.823], [0.808, 8.786, 16.811], [-1.199, 8.398, 17.451], [-3.617, 5.993, 17.467], [-2.806, 10.001, 17.477], [-5.208, 7.591, 17.46], [2.01, 5.193, 17.472], [-0.399, 2.791, 17.462], [0.404, 6.79, 17.459], [-2.006, 4.385, 17.43], [-2.402, 7.195, 18.768], [-1.614, 11.195, 18.801], [-4.01, 8.799, 18.809], [-3.198, 12.803, 18.825], [0.817, 3.993, 18.799], [1.603, 7.994, 18.761], [-0.8, 5.583, 18.754], [0.002, 9.598, 18.77]]}, "structure_relaxed_in_r2scan": {"lattice_angstrom": [[3.205, 6.409, 0.0], [-6.409, 6.409, 0.0], [1.279, -0.507, 34.375]], "species": ["Be", "Be", "Be", "Be", "Be", "Be", "Be", "Be", "Be", "Be", "Be", "Be", "Be", "Be", "Be", "Be", "Be", "Be", "Be", "Be", "Be", "Be", "Be", "Be", "Be", "Be", "Be", "Be", "P", "P", "P", "P", "P", "P", "P", "B", "B", "B", "B", "B", "B", "P", "P", "P", "P", "P", "P", "B", "B", "B", "B", "B", "B", "P", "P", "P", "P", "P", "P", "B", "B", "B", "B", "B", "B", "P", "P", "P", "P", "P", "P", "B", "B", "B", "B", "B", "B", "P", "P", "P", "P", "P", "P", "B", "B", "B", "B", "B", "B", "P", "P", "P", "P", "P", "P", "B", "B", "B", "B", "B", "B", "P", "P", "P", "P", "P", "P", "B", "B", "B", "B", "B", "B", "P", "P", "P", "P", "P", "P", "B", "B", "B", "B", "B", "B", "P", "P", "P", "P", "P", "P", "B", "B", "B", "B", "B", "B", "P", "P", "P", "P", "P", "P", "Be", "Be", "Be", "Be", "Be", "Be", "Be", "Be", "Be", "Be", "Be", "Be", "Be", "Be", "Be", "Be", "Be", "Be", "Be", "Be", "Be", "Be", "Be", "Be", "Be", "Be", "Be", "Be", "Be", "Be", "Be", "Be", "Be", "Be", "Be", "Be", "Be", "Be", "Be", "Be", "Be", "Be", "Be", "Be", "Be", "Be", "Be", "Be", "Be", "Be", "Be", "Be", "Be", "Be", "Be", "Be", "Be", "Be", "Be", "Be"], "cartesian_positions_angstrom": [[-2.496, 4.102, -15.056], [-4.068, 5.688, -15.05], [-3.281, 9.696, -15.034], [-0.097, 6.504, -15.023], [-0.896, 2.524, -15.012], [-5.668, 7.263, -15.018], [-1.662, 8.085, -15.009], [1.529, 4.89, -14.934], [-0.463, 9.329, -13.779], [-4.481, 8.469, -13.748], [-2.876, 6.854, -13.793], [1.12, 7.699, -13.731], [-2.082, 10.9, -13.662], [-1.288, 5.288, -13.668], [0.279, 3.718, -13.665], [2.755, 6.089, -13.548], [-2.502, 8.849, -13.157], [-3.264, 4.884, -13.116], [-0.033, 1.698, -13.134], [-0.833, 7.381, -13.011], [0.69, 5.721, -12.982], [-4.096, 10.413, -12.938], [-1.721, 3.217, -12.896], [-4.835, 6.517, -12.901], [1.527, 7.524, -11.69], [-1.579, 11.216, -11.573], [-1.677, 4.827, -11.574], [-4.171, 8.342, -11.586], [-1.911, 8.039, -11.285], [-1.586, 3.005, -10.378], [-4.788, 6.567, -10.317], [1.677, 3.607, -10.182], [1.582, 6.018, -10.158], [-1.658, 6.275, -10.109], [-1.563, 9.755, -10.1], [0.007, 3.21, -9.164], [-3.182, 12.817, -9.118], [-3.135, 3.178, -9.092], [-3.26, 6.396, -9.042], [-0.01, 6.355, -9.047], [-3.182, 9.704, -9.002], [0.007, 1.611, -7.997], [0.024, 7.993, -7.956], [-3.218, 8.032, -7.942], [-3.202, 4.789, -7.922], [-0.044, 4.769, -7.925], [-3.158, 11.265, -7.882], [-1.596, 8.011, -6.82], [-1.588, 1.608, -6.825], [-4.815, 8.018, -6.82], [1.597, 4.815, -6.809], [-1.613, 4.799, -6.78], [-4.785, 4.803, -6.763], [-1.608, 3.195, -5.664], [-1.602, 6.413, -5.67], [-1.598, 9.603, -5.66], [-4.794, 6.422, -5.664], [1.599, 3.208, -5.675], [1.606, 6.416, -5.677], [3.208, 6.408, -4.537], [-0.001, 3.205, -4.536], [0.003, 6.415, -4.538], [-0.001, 9.607, -4.527], [-3.199, 6.417, -4.529], [-3.207, 9.609, -4.535], [0.0, 1.602, -3.399], [0.0, 4.807, -3.399], [0.0, 8.012, -3.399], [-3.205, 4.807, -3.399], [-3.205, 8.012, -3.399], [-3.205, 11.216, -3.399], [-1.602, 11.216, -2.266], [-4.807, 8.012, -2.266], [1.602, 4.807, -2.266], [1.602, 8.012, -2.266], [-1.602, 4.807, -2.266], [-1.602, 8.012, -2.266], [-4.807, 6.409, -1.133], [1.602, 3.205, -1.133], [1.602, 6.409, -1.133], [-1.602, 3.205, -1.133], [-1.602, 6.409, -1.133], [-1.602, 9.614, -1.133], [0.0, 9.614, 0.0], [-3.205, 6.409, 0.0], [-3.205, 9.614, 0.0], [3.205, 6.409, 0.0], [0.0, 3.205, 0.0], [0.0, 6.409, 0.0], [-3.205, 4.807, 1.133], [-3.205, 8.012, 1.133], [-3.205, 11.216, 1.133], [0.0, 1.602, 1.133], [0.0, 4.807, 1.133], [0.0, 8.012, 1.133], [1.602, 8.012, 2.266], [-1.602, 4.807, 2.266], [-1.602, 8.012, 2.266], [-1.602, 11.216, 2.266], [-4.807, 8.012, 2.266], [1.602, 4.807, 2.266], [-1.602, 3.205, 3.399], [-1.602, 6.409, 3.399], [-1.602, 9.614, 3.399], [-4.807, 6.409, 3.399], [1.602, 3.205, 3.399], [1.602, 6.409, 3.399], [3.204, 6.41, 4.543], [-0.007, 3.204, 4.532], [0.006, 6.41, 4.532], [-0.0, 9.615, 4.543], [-3.211, 6.409, 4.532], [-3.198, 9.612, 4.532], [-0.006, 1.613, 5.676], [-0.0, 4.807, 5.663], [0.003, 8.002, 5.675], [-3.211, 4.818, 5.677], [-3.205, 8.01, 5.665], [-3.201, 11.206, 5.674], [-1.607, 7.977, 6.801], [-1.599, 4.841, 6.799], [-4.804, 8.046, 6.8], [1.598, 4.772, 6.799], [-1.605, 11.215, 6.823], [1.6, 8.012, 6.822], [-4.806, 6.467, 7.911], [-1.606, 9.554, 7.913], [-1.602, 3.264, 7.912], [1.599, 6.35, 7.91], [1.6, 3.205, 8.002], [-1.604, 6.408, 8.003], [-0.002, 9.612, 9.022], [3.203, 6.408, 9.021], [-3.254, 6.439, 9.121], [-3.16, 9.585, 9.122], [-0.049, 3.233, 9.12], [0.047, 6.379, 9.12], [-0.367, 1.576, 10.133], [0.371, 8.036, 10.134], [-2.839, 11.243, 10.137], [-3.574, 4.78, 10.135], [-3.205, 8.012, 10.336], [-0.004, 4.806, 10.335], [-1.196, 8.028, 11.61], [2.014, 4.82, 11.623], [-5.234, 7.983, 11.627], [-2.014, 4.794, 11.61], [-3.21, 7.998, 12.673], [-0.002, 4.791, 12.672], [-3.967, 3.955, 12.841], [-0.762, 0.748, 12.857], [0.759, 8.834, 12.836], [-2.448, 12.043, 12.849], [-4.807, 9.603, 13.053], [-1.606, 6.402, 13.045], [-3.597, 5.994, 13.514], [-0.389, 2.788, 13.515], [-2.819, 10.002, 13.514], [0.389, 6.799, 13.504], [-5.184, 7.575, 13.632], [-1.981, 4.371, 13.616], [-1.231, 8.421, 13.614], [1.976, 5.214, 13.631], [-1.602, 11.198, 14.816], [1.599, 7.996, 14.816], [-3.99, 8.802, 14.911], [-0.782, 5.597, 14.888], [-2.42, 7.19, 14.897], [0.788, 3.984, 14.912], [0.003, 9.594, 14.894], [-3.204, 12.801, 14.916], [-0.404, 7.586, 15.465], [-2.803, 5.193, 15.47], [-2.002, 9.214, 15.487], [-4.406, 6.774, 15.498], [-3.605, 10.791, 15.491], [0.397, 1.996, 15.491], [1.204, 6.009, 15.495], [-1.202, 3.579, 15.479], [-1.606, 6.394, 16.802], [-0.808, 10.394, 16.815], [-3.201, 7.993, 16.821], [-2.402, 11.996, 16.832], [-4.804, 9.596, 16.841], [2.4, 7.198, 16.832], [0.002, 4.793, 16.807], [0.807, 8.789, 16.786], [-1.193, 8.391, 17.412], [-3.612, 5.985, 17.43], [-2.799, 9.997, 17.448], [-5.206, 7.59, 17.418], [2.003, 5.194, 17.44], [-0.402, 2.794, 17.426], [0.397, 6.794, 17.425], [-2.005, 4.382, 17.399], [-2.384, 7.173, 18.719], [-1.604, 11.188, 18.782], [-4.025, 8.801, 18.78], [-3.191, 12.8, 18.8], [0.811, 3.99, 18.774], [1.597, 8.002, 18.723], [-0.811, 5.592, 18.71], [0.006, 9.589, 18.732]]}}, {"contact_face": "(0001)", "contact_strains_percent": [5.9, 1.9], "area_angstrom2": 71.9, "formula": "B63Be134P70", "electron_barrier_eV": 0.73, "hole_barrier_eV": 1.22, "interface_energy_J_per_m2": 2.11, "rough_electron_barriers_at_the_semiconductors_upper_and_lower_faces_from_the_field_in_its_middle_eV": [0.86, 0.59], "k_mesh": [4, 4, 1], "largest_force_eV_per_angstrom": 0.078, "relaxation_settled": true, "thickest_mixed_layer_angstrom": 0.0, "contact_atoms": 134, "contact_atoms_over_3.6_angstrom_from_the_semiconductors": 105, "structure_from_the_learned_potential": {"lattice_angstrom": [[3.205, 6.409, 0.0], [-9.614, 3.205, 0.0], [-2.007, 3.285, 38.461]], "species": ["Be", "Be", "Be", "Be", "Be", "Be", "Be", "Be", "Be", "Be", "Be", "Be", "Be", "Be", "Be", "Be", "Be", "Be", "Be", "Be", "Be", "Be", "Be", "Be", "Be", "Be", "Be", "Be", "Be", "P", "P", "P", "P", "P", "P", "P", "B", "B", "B", "B", "B", "B", "B", "P", "P", "P", "P", "P", "P", "P", "B", "B", "B", "B", "B", "B", "B", "P", "P", "P", "P", "P", "P", "P", "B", "B", "B", "B", "B", "B", "B", "P", "P", "P", "P", "P", "P", "P", "B", "B", "B", "B", "B", "B", "B", "P", "P", "P", "P", "P", "P", "P", "B", "B", "B", "B", "B", "B", "B", "P", "P", "P", "P", "P", "P", "P", "B", "B", "B", "B", "B", "B", "B", "P", "P", "P", "P", "P", "P", "P", "B", "B", "B", "B", "B", "B", "B", "P", "P", "P", "P", "P", "P", "P", "B", "B", "B", "B", "B", "B", "B", "P", "P", "P", "P", "P", "P", "P", "B", "B", "B", "B", "B", "B", "B", "P", "P", "P", "P", "P", "P", "P", "Be", "Be", "Be", "Be", "Be", "Be", "Be", "Be", "Be", "Be", "Be", "Be", "Be", "Be", "Be", "Be", "Be", "Be", "Be", "Be", "Be", "Be", "Be", "Be", "Be", "Be", "Be", "Be", "Be", "Be", "Be", "Be", "Be", "Be", "Be", "Be", "Be", "Be", "Be", "Be", "Be", "Be", "Be", "Be", "Be", "Be", "Be", "Be", "Be", "Be", "Be", "Be", "Be", "Be", "Be", "Be", "Be", "Be", "Be", "Be", "Be", "Be", "Be", "Be", "Be", "Be", "Be", "Be", "Be", "Be", "Be", "Be", "Be", "Be", "Be", "Be", "Be", "Be", "Be", "Be", "Be", "Be", "Be", "Be", "Be", "Be", "Be", "Be", "Be", "Be", "Be", "Be", "Be", "Be", "Be", "Be", "Be", "Be", "Be", "Be", "Be", "Be", "Be", "Be", "Be"], "cartesian_positions_angstrom": [[1.532, 3.871, -13.934], [-7.867, 2.996, -13.914], [-4.468, 5.329, -13.904], [2.616, 6.011, -13.894], [-1.868, 1.5, -13.887], [-1.033, 7.71, -13.88], [-2.122, 5.558, -13.867], [-0.84, 3.677, -13.876], [-5.51, 3.22, -13.872], [-5.718, 7.267, -13.874], [0.24, 5.827, -13.872], [-6.823, 5.13, -13.866], [0.458, 1.727, -13.858], [-3.382, 7.423, -13.849], [-3.181, 3.445, -13.815], [1.473, 5.22, -12.185], [-6.877, 6.487, -12.161], [-5.745, 8.609, -12.146], [-5.535, 4.57, -12.146], [-4.532, 6.692, -12.144], [-0.899, 4.978, -12.142], [0.478, 3.11, -12.142], [0.241, 7.23, -12.132], [-6.714, 2.368, -12.12], [-1.838, 2.798, -12.099], [-0.71, 0.87, -12.088], [-2.064, 6.975, -12.078], [-7.922, 4.379, -12.072], [-4.384, 2.609, -12.056], [-7.996, 3.209, -10.332], [1.613, 3.706, -10.241], [-1.606, 5.967, -10.194], [-4.802, 5.944, -10.19], [-1.627, 3.636, -10.166], [-4.802, 3.618, -10.167], [1.601, 6.048, -10.168], [-6.42, 3.22, -9.113], [-6.372, 9.574, -9.115], [-6.397, 6.4, -9.088], [-0.012, 3.313, -9.084], [-0.013, 6.35, -9.074], [-3.21, 6.284, -9.048], [-3.205, 3.315, -9.029], [-3.209, 1.616, -8.03], [-0.008, 1.623, -8.032], [-3.183, 7.984, -8.023], [-6.482, 4.805, -7.933], [-6.34, 8.0, -7.933], [0.012, 4.82, -7.845], [-3.209, 4.806, -7.806], [-1.605, 1.612, -6.865], [-1.596, 8.005, -6.852], [-4.761, 8.003, -6.812], [-8.053, 4.812, -6.813], [1.644, 4.804, -6.787], [-4.852, 4.812, -6.772], [-1.594, 4.809, -6.726], [-1.602, 3.185, -5.661], [-1.593, 6.429, -5.657], [-8.014, 6.405, -5.663], [1.62, 6.424, -5.687], [-4.823, 3.19, -5.679], [-4.808, 6.415, -5.656], [-8.011, 3.204, -5.681], [0.005, 0.002, -4.539], [-0.001, 3.2, -4.529], [-6.414, 3.202, -4.536], [-6.412, 6.411, -4.528], [0.013, 6.418, -4.538], [-3.212, 3.197, -4.538], [-3.201, 6.414, -4.528], [0.0, 1.602, -3.399], [0.0, 4.807, -3.399], [-6.409, 4.807, -3.399], [-6.409, 8.012, -3.399], [-3.205, 1.602, -3.399], [-3.205, 4.807, -3.399], [-3.205, 8.012, -3.399], [-4.807, 8.012, -2.266], [-8.012, 4.807, -2.266], [-4.807, 1.602, -2.266], [-4.807, 4.807, -2.266], [1.602, 4.807, -2.266], [-1.602, 1.602, -2.266], [-1.602, 4.807, -2.266], [-8.012, 3.205, -1.133], [-8.012, 6.409, -1.133], [-4.807, 3.205, -1.133], [-4.807, 6.409, -1.133], [1.602, 6.409, -1.133], [-1.602, 3.205, -1.133], [-1.602, 6.409, -1.133], [-3.205, 6.409, 0.0], [-6.409, 3.205, 0.0], [0.0, 6.409, 0.0], [-3.205, 3.205, 0.0], [-6.409, 6.409, 0.0], [-9.614, 3.205, 0.0], [0.0, 3.205, 0.0], [-3.205, 8.012, 1.133], [-6.409, 4.807, 1.133], [-3.205, 1.602, 1.133], [-3.205, 4.807, 1.133], [-6.409, 8.012, 1.133], [0.0, 1.602, 1.133], [0.0, 4.807, 1.133], [-1.602, 4.807, 2.266], [-4.807, 1.602, 2.266], [1.602, 4.807, 2.266], [-1.602, 1.602, 2.266], [-4.807, 4.807, 2.266], [-4.807, 8.012, 2.266], [-8.012, 4.807, 2.266], [-1.602, 6.409, 3.399], [-4.807, 3.205, 3.399], [1.602, 6.409, 3.399], [-1.602, 3.205, 3.399], [-4.807, 6.409, 3.399], [-8.012, 3.205, 3.399], [1.602, 3.205, 3.399], [0.009, 3.187, 4.538], [0.003, 6.394, 4.526], [-6.415, 6.419, 4.546], [-9.608, 3.193, 4.546], [-3.205, 3.205, 4.517], [-3.208, 6.426, 4.526], [-6.418, 3.221, 4.54], [0.024, 4.786, 5.668], [-3.2, 1.593, 5.636], [-6.41, 8.01, 5.708], [0.011, 1.582, 5.684], [-3.213, 4.816, 5.634], [-3.23, 8.031, 5.673], [-6.426, 4.826, 5.686], [-1.606, 4.775, 6.737], [-4.805, 1.632, 6.744], [-4.804, 4.861, 6.777], [-1.609, 1.55, 6.779], [-8.015, 4.806, 6.863], [1.608, 4.792, 6.865], [-4.815, 8.026, 6.868], [-1.605, 6.403, 7.804], [-1.619, 3.146, 7.861], [-4.795, 3.268, 7.862], [1.587, 6.405, 8.008], [-4.798, 6.41, 8.011], [-8.007, 6.396, 8.034], [-8.02, 3.216, 8.038], [-3.206, 3.208, 8.981], [-3.116, 6.4, 9.032], [-0.091, 6.411, 9.031], [-0.078, 3.214, 9.053], [-6.333, 3.195, 9.059], [-6.384, 6.386, 9.204], [-0.033, 0.029, 9.206], [-2.701, 7.994, 10.086], [-3.655, 1.632, 10.089], [-0.504, 4.819, 10.107], [-2.752, 4.775, 10.114], [-6.424, 8.016, 10.33], [-0.18, 1.715, 10.334], [-6.235, 4.692, 10.362], [-1.391, 2.268, 12.086], [-5.234, 8.06, 12.094], [0.951, 2.469, 12.094], [2.019, 4.686, 12.107], [-5.013, 4.085, 12.12], [-7.345, 3.856, 12.138], [-2.932, 8.234, 12.16], [-3.7, 2.063, 12.173], [-0.272, 4.503, 12.181], [-2.695, 4.265, 12.194], [-6.29, 5.951, 12.203], [-0.091, 0.417, 12.212], [-3.898, 6.145, 12.217], [0.728, 6.587, 12.238], [-1.592, 6.376, 12.33], [-4.984, 2.665, 13.885], [-7.342, 2.453, 13.887], [-7.535, 6.5, 13.886], [-2.605, 2.865, 13.903], [-0.261, 3.065, 13.907], [-5.191, 6.728, 13.916], [-8.578, 4.392, 13.914], [-3.921, 4.794, 13.922], [0.822, 5.23, 13.924], [-1.313, 0.978, 13.926], [-1.548, 5.003, 13.937], [-6.465, 8.638, 13.94], [-2.839, 6.945, 13.952], [-0.464, 7.162, 13.952], [-6.245, 4.59, 13.962], [-3.738, 2.102, 15.694], [-2.669, 4.231, 15.697], [-5.021, 4.015, 15.696], [-7.368, 3.803, 15.694], [-1.596, 6.369, 15.695], [-3.957, 6.153, 15.693], [-6.299, 5.941, 15.701], [0.973, 2.526, 15.689], [-1.38, 2.316, 15.688], [-2.885, 8.296, 15.692], [-5.23, 8.076, 15.703], [2.045, 4.656, 15.7], [-0.308, 4.44, 15.691], [-0.092, 0.391, 15.696], [0.766, 6.587, 15.69], [-4.964, 2.659, 17.464], [-3.897, 4.796, 17.472], [-6.247, 4.582, 17.48], [-8.594, 4.369, 17.472], [-2.828, 6.934, 17.47], [-5.178, 6.719, 17.472], [-7.525, 6.507, 17.466], [-0.261, 3.091, 17.465], [-2.612, 2.874, 17.463], [-7.315, 2.446, 17.468], [-6.46, 8.644, 17.477], [0.806, 5.224, 17.471], [-1.544, 5.01, 17.471], [-1.329, 0.952, 17.469], [-0.476, 7.147, 17.47], [-3.734, 2.094, 19.245], [-2.664, 4.23, 19.248], [-5.016, 4.015, 19.251], [-7.368, 3.8, 19.25], [-1.599, 6.367, 19.247], [-3.948, 6.154, 19.247], [-6.297, 5.939, 19.251], [0.967, 2.519, 19.248], [-1.384, 2.307, 19.245], [-2.879, 8.289, 19.248], [-5.23, 8.075, 19.254], [2.033, 4.655, 19.25], [-0.315, 4.444, 19.248], [-0.101, 0.384, 19.249], [0.754, 6.58, 19.246], [-4.964, 2.657, 21.026], [-3.893, 4.8, 21.023], [-6.247, 4.579, 21.029], [-8.595, 4.363, 21.03], [-2.828, 6.933, 21.025], [-5.177, 6.717, 21.033], [-7.529, 6.499, 21.024], [-0.262, 3.084, 21.019], [-2.611, 2.872, 21.022], [-7.318, 2.439, 21.029], [-6.46, 8.634, 21.03], [0.803, 5.218, 21.03], [-1.543, 5.012, 21.03], [-1.33, 0.948, 21.026], [-0.478, 7.149, 21.016], [-3.728, 2.106, 22.796], [-2.662, 4.234, 22.801], [-5.013, 4.027, 22.8], [-7.36, 3.79, 22.802], [-1.603, 6.37, 22.801], [-3.95, 6.155, 22.804], [-6.295, 5.94, 22.803], [0.977, 2.502, 22.81], [-1.38, 2.302, 22.798], [-2.875, 8.3, 22.805], [-5.232, 8.065, 22.851], [2.019, 4.64, 22.801], [-0.324, 4.436, 22.803], [-0.103, 0.373, 22.798], [0.751, 6.572, 22.795]]}, "structure_relaxed_in_r2scan": {"lattice_angstrom": [[3.205, 6.409, 0.0], [-9.614, 3.205, 0.0], [-2.004, 3.3, 38.483]], "species": ["Be", "Be", "Be", "Be", "Be", "Be", "Be", "Be", "Be", "Be", "Be", "Be", "Be", "Be", "Be", "Be", "Be", "Be", "Be", "Be", "Be", "Be", "Be", "Be", "Be", "Be", "Be", "Be", "Be", "P", "P", "P", "P", "P", "P", "P", "B", "B", "B", "B", "B", "B", "B", "P", "P", "P", "P", "P", "P", "P", "B", "B", "B", "B", "B", "B", "B", "P", "P", "P", "P", "P", "P", "P", "B", "B", "B", "B", "B", "B", "B", "P", "P", "P", "P", "P", "P", "P", "B", "B", "B", "B", "B", "B", "B", "P", "P", "P", "P", "P", "P", "P", "B", "B", "B", "B", "B", "B", "B", "P", "P", "P", "P", "P", "P", "P", "B", "B", "B", "B", "B", "B", "B", "P", "P", "P", "P", "P", "P", "P", "B", "B", "B", "B", "B", "B", "B", "P", "P", "P", "P", "P", "P", "P", "B", "B", "B", "B", "B", "B", "B", "P", "P", "P", "P", "P", "P", "P", "B", "B", "B", "B", "B", "B", "B", "P", "P", "P", "P", "P", "P", "P", "Be", "Be", "Be", "Be", "Be", "Be", "Be", "Be", "Be", "Be", "Be", "Be", "Be", "Be", "Be", "Be", "Be", "Be", "Be", "Be", "Be", "Be", "Be", "Be", "Be", "Be", "Be", "Be", "Be", "Be", "Be", "Be", "Be", "Be", "Be", "Be", "Be", "Be", "Be", "Be", "Be", "Be", "Be", "Be", "Be", "Be", "Be", "Be", "Be", "Be", "Be", "Be", "Be", "Be", "Be", "Be", "Be", "Be", "Be", "Be", "Be", "Be", "Be", "Be", "Be", "Be", "Be", "Be", "Be", "Be", "Be", "Be", "Be", "Be", "Be", "Be", "Be", "Be", "Be", "Be", "Be", "Be", "Be", "Be", "Be", "Be", "Be", "Be", "Be", "Be", "Be", "Be", "Be", "Be", "Be", "Be", "Be", "Be", "Be", "Be", "Be", "Be", "Be", "Be", "Be"], "cartesian_positions_angstrom": [[1.537, 3.876, -13.947], [-7.869, 2.987, -13.92], [-4.468, 5.299, -13.89], [2.623, 6.015, -13.918], [-1.842, 1.504, -13.9], [-1.05, 7.692, -13.892], [-2.119, 5.551, -13.868], [-0.853, 3.687, -13.909], [-5.488, 3.201, -13.892], [-5.734, 7.259, -13.904], [0.243, 5.834, -13.916], [-6.83, 5.123, -13.916], [0.472, 1.726, -13.89], [-3.397, 7.382, -13.853], [-3.185, 3.405, -13.825], [1.46, 5.226, -12.199], [-6.91, 6.494, -12.212], [-5.732, 8.599, -12.159], [-5.613, 4.52, -12.199], [-4.605, 6.659, -12.147], [-0.842, 4.997, -12.177], [0.49, 3.147, -12.203], [0.253, 7.266, -12.163], [-6.713, 2.355, -12.158], [-1.784, 2.824, -12.104], [-0.681, 0.897, -12.111], [-2.059, 6.977, -12.078], [-7.926, 4.376, -12.067], [-4.449, 2.598, -12.055], [-8.008, 3.259, -10.29], [1.619, 3.633, -10.225], [-1.608, 5.984, -10.179], [-4.784, 5.971, -10.161], [-1.648, 3.612, -10.144], [-4.794, 3.604, -10.144], [1.604, 6.06, -10.168], [-6.416, 3.228, -9.107], [-6.379, 9.581, -9.108], [-6.391, 6.396, -9.084], [-0.017, 3.302, -9.086], [-0.013, 6.348, -9.076], [-3.202, 6.3, -9.035], [-3.212, 3.303, -9.007], [-3.216, 1.607, -8.008], [-0.016, 1.62, -8.015], [-3.18, 7.995, -8.009], [-6.464, 4.808, -7.922], [-6.351, 8.001, -7.938], [0.008, 4.816, -7.857], [-3.208, 4.808, -7.808], [-1.607, 1.613, -6.852], [-1.599, 8.005, -6.838], [-4.77, 8.003, -6.816], [-8.049, 4.814, -6.814], [1.637, 4.803, -6.791], [-4.845, 4.816, -6.764], [-1.592, 4.809, -6.728], [-1.603, 3.187, -5.658], [-1.594, 6.427, -5.653], [-8.014, 6.407, -5.663], [1.616, 6.421, -5.686], [-4.82, 3.194, -5.672], [-4.807, 6.418, -5.653], [-8.013, 3.204, -5.683], [0.003, 0.001, -4.54], [-0.0, 3.199, -4.528], [-6.416, 3.202, -4.536], [-6.411, 6.412, -4.528], [0.011, 6.417, -4.535], [-3.212, 3.198, -4.534], [-3.202, 6.414, -4.526], [0.0, 1.602, -3.399], [0.0, 4.807, -3.399], [-6.409, 4.807, -3.399], [-6.409, 8.012, -3.399], [-3.205, 1.602, -3.399], [-3.205, 4.807, -3.399], [-3.205, 8.012, -3.399], [-4.807, 8.012, -2.266], [-8.012, 4.807, -2.266], [-4.807, 1.602, -2.266], [-4.807, 4.807, -2.266], [1.602, 4.807, -2.266], [-1.602, 1.602, -2.266], [-1.602, 4.807, -2.266], [-8.012, 3.205, -1.133], [-8.012, 6.409, -1.133], [-4.807, 3.205, -1.133], [-4.807, 6.409, -1.133], [1.602, 6.409, -1.133], [-1.602, 3.205, -1.133], [-1.602, 6.409, -1.133], [-3.205, 6.409, 0.0], [-6.409, 3.205, 0.0], [0.0, 6.409, 0.0], [-3.205, 3.205, 0.0], [-6.409, 6.409, 0.0], [-9.614, 3.205, 0.0], [0.0, 3.205, 0.0], [-3.205, 8.012, 1.133], [-6.409, 4.807, 1.133], [-3.205, 1.602, 1.133], [-3.205, 4.807, 1.133], [-6.409, 8.012, 1.133], [0.0, 1.602, 1.133], [0.0, 4.807, 1.133], [-1.602, 4.807, 2.266], [-4.807, 1.602, 2.266], [1.602, 4.807, 2.266], [-1.602, 1.602, 2.266], [-4.807, 4.807, 2.266], [-4.807, 8.012, 2.266], [-8.012, 4.807, 2.266], [-1.602, 6.409, 3.399], [-4.807, 3.205, 3.399], [1.602, 6.409, 3.399], [-1.602, 3.205, 3.399], [-4.807, 6.409, 3.399], [-8.012, 3.205, 3.399], [1.602, 3.205, 3.399], [0.007, 3.191, 4.537], [0.004, 6.396, 4.525], [-6.415, 6.417, 4.545], [-9.608, 3.195, 4.545], [-3.205, 3.204, 4.52], [-3.209, 6.422, 4.524], [-6.417, 3.217, 4.538], [0.019, 4.79, 5.668], [-3.2, 1.591, 5.639], [-6.409, 8.011, 5.707], [0.01, 1.585, 5.682], [-3.211, 4.818, 5.635], [-3.224, 8.026, 5.67], [-6.423, 4.822, 5.682], [-1.607, 4.785, 6.74], [-4.805, 1.62, 6.746], [-4.801, 4.852, 6.776], [-1.61, 1.554, 6.78], [-8.014, 4.805, 6.855], [1.605, 4.797, 6.859], [-4.811, 8.02, 6.863], [-1.603, 6.402, 7.823], [-1.616, 3.159, 7.856], [-4.797, 3.254, 7.857], [1.586, 6.406, 8.002], [-4.795, 6.404, 8.001], [-8.005, 6.394, 8.023], [-8.022, 3.218, 8.029], [-3.208, 3.203, 8.973], [-3.127, 6.391, 9.042], [-0.081, 6.413, 9.046], [-0.07, 3.211, 9.044], [-6.34, 3.194, 9.049], [-6.381, 6.381, 9.196], [-0.036, 0.027, 9.203], [-2.725, 7.996, 10.079], [-3.653, 1.641, 10.075], [-0.484, 4.81, 10.101], [-2.752, 4.756, 10.09], [-6.418, 8.008, 10.324], [-0.198, 1.718, 10.313], [-6.236, 4.687, 10.34], [-1.391, 2.286, 12.082], [-5.234, 8.052, 12.098], [0.925, 2.465, 12.088], [2.024, 4.686, 12.106], [-5.016, 4.07, 12.124], [-7.321, 3.872, 12.14], [-2.935, 8.222, 12.153], [-3.693, 2.064, 12.162], [-0.269, 4.518, 12.183], [-2.709, 4.263, 12.179], [-6.292, 5.944, 12.228], [-0.071, 0.4, 12.242], [-3.918, 6.163, 12.232], [0.749, 6.576, 12.247], [-1.6, 6.39, 12.335], [-4.983, 2.658, 13.883], [-7.346, 2.467, 13.886], [-7.535, 6.501, 13.898], [-2.601, 2.863, 13.906], [-0.262, 3.053, 13.902], [-5.187, 6.734, 13.93], [-8.568, 4.406, 13.911], [-3.92, 4.802, 13.916], [0.838, 5.24, 13.926], [-1.301, 0.974, 13.928], [-1.553, 5.005, 13.934], [-6.46, 8.622, 13.937], [-2.827, 6.941, 13.963], [-0.449, 7.151, 13.957], [-6.238, 4.586, 13.95], [-3.74, 2.099, 15.681], [-2.667, 4.228, 15.682], [-5.022, 4.019, 15.691], [-7.363, 3.811, 15.691], [-1.595, 6.375, 15.707], [-3.944, 6.157, 15.691], [-6.3, 5.941, 15.7], [0.966, 2.523, 15.685], [-1.378, 2.31, 15.683], [-2.893, 8.297, 15.68], [-5.231, 8.077, 15.693], [2.042, 4.654, 15.689], [-0.307, 4.44, 15.681], [-0.091, 0.39, 15.697], [0.765, 6.588, 15.69], [-4.968, 2.656, 17.459], [-3.895, 4.8, 17.467], [-6.247, 4.583, 17.482], [-8.593, 4.374, 17.47], [-2.82, 6.932, 17.47], [-5.175, 6.722, 17.468], [-7.522, 6.509, 17.466], [-0.264, 3.083, 17.461], [-2.614, 2.867, 17.461], [-7.318, 2.449, 17.464], [-6.46, 8.64, 17.472], [0.808, 5.223, 17.465], [-1.542, 5.015, 17.468], [-1.326, 0.958, 17.467], [-0.473, 7.148, 17.464], [-3.738, 2.098, 19.248], [-2.665, 4.232, 19.248], [-5.021, 4.02, 19.255], [-7.367, 3.806, 19.25], [-1.6, 6.373, 19.248], [-3.945, 6.158, 19.242], [-6.301, 5.942, 19.251], [0.967, 2.526, 19.251], [-1.384, 2.31, 19.245], [-2.89, 8.292, 19.245], [-5.237, 8.08, 19.26], [2.036, 4.661, 19.252], [-0.316, 4.445, 19.25], [-0.105, 0.391, 19.249], [0.75, 6.584, 19.243], [-4.969, 2.659, 21.022], [-3.893, 4.798, 21.034], [-6.253, 4.584, 21.041], [-8.598, 4.362, 21.042], [-2.828, 6.935, 21.024], [-5.178, 6.723, 21.032], [-7.52, 6.508, 21.032], [-0.26, 3.084, 21.022], [-2.61, 2.874, 21.022], [-7.316, 2.446, 21.031], [-6.456, 8.639, 21.032], [0.808, 5.224, 21.031], [-1.541, 5.019, 21.034], [-1.332, 0.948, 21.032], [-0.48, 7.142, 21.024], [-3.725, 2.121, 22.801], [-2.66, 4.232, 22.802], [-5.013, 4.034, 22.808], [-7.361, 3.789, 22.813], [-1.608, 6.382, 22.801], [-3.943, 6.161, 22.803], [-6.291, 5.942, 22.815], [0.982, 2.499, 22.825], [-1.381, 2.309, 22.797], [-2.877, 8.31, 22.8], [-5.228, 8.069, 22.859], [2.03, 4.654, 22.804], [-0.321, 4.439, 22.812], [-0.11, 0.372, 22.806], [0.756, 6.571, 22.796]]}}, {"contact_face": "(0001)", "contact_strains_percent": [-1.9, -5.7], "area_angstrom2": 61.6, "formula": "B54Be124P61", "electron_barrier_eV": 0.77, "hole_barrier_eV": 1.17, "interface_energy_J_per_m2": 1.88, "rough_electron_barriers_at_the_semiconductors_upper_and_lower_faces_from_the_field_in_its_middle_eV": [0.61, 0.94], "k_mesh": [4, 4, 1], "largest_force_eV_per_angstrom": 0.084, "relaxation_settled": true, "thickest_mixed_layer_angstrom": 0.2, "contact_atoms": 124, "contact_atoms_over_3.6_angstrom_from_the_semiconductors": 98, "structure_from_the_learned_potential": {"lattice_angstrom": [[-6.409, 0.0, 0.0], [-3.205, -9.614, 0.0], [-0.567, 3.833, 38.501]], "species": ["Be", "Be", "Be", "Be", "Be", "Be", "Be", "Be", "Be", "Be", "Be", "Be", "Be", "Be", "Be", "Be", "Be", "Be", "Be", "Be", "Be", "Be", "Be", "Be", "Be", "Be", "P", "P", "P", "P", "P", "P", "B", "B", "B", "B", "B", "B", "P", "P", "P", "P", "P", "P", "B", "B", "B", "B", "B", "B", "P", "P", "P", "P", "P", "P", "B", "B", "B", "B", "B", "B", "P", "P", "P", "P", "P", "P", "B", "B", "B", "B", "B", "B", "P", "P", "P", "P", "P", "P", "B", "B", "B", "B", "B", "B", "P", "P", "P", "P", "P", "P", "B", "B", "B", "B", "B", "B", "P", "P", "P", "P", "P", "P", "B", "B", "B", "B", "B", "B", "P", "P", "P", "P", "P", "P", "B", "B", "B", "B", "B", "B", "P", "P", "P", "P", "P", "P", "B", "B", "B", "B", "B", "B", "P", "P", "P", "P", "P", "P", "Be", "Be", "Be", "Be", "Be", "Be", "Be", "Be", "P", "Be", "Be", "Be", "Be", "Be", "Be", "Be", "Be", "Be", "Be", "Be", "Be", "Be", "Be", "Be", "Be", "Be", "Be", "Be", "Be", "Be", "Be", "Be", "Be", "Be", "Be", "Be", "Be", "Be", "Be", "Be", "Be", "Be", "Be", "Be", "Be", "Be", "Be", "Be", "Be", "Be", "Be", "Be", "Be", "Be", "Be", "Be", "Be", "Be", "Be", "Be", "Be", "Be", "Be", "Be", "Be", "Be", "Be", "Be", "Be", "Be", "Be", "Be", "Be", "Be", "Be", "Be", "Be", "Be", "Be", "Be", "Be", "Be", "Be", "Be", "Be", "Be", "Be", "Be", "Be", "Be", "Be", "Be", "Be", "Be", "Be", "Be", "Be", "Be", "Be"], "cartesian_positions_angstrom": [[-2.114, -3.597, -13.964], [-4.246, -3.599, -13.963], [-5.316, -9.327, -13.856], [-7.445, -9.33, -13.854], [-5.307, -5.432, -13.858], [-6.385, -3.582, -13.862], [-7.465, -5.433, -13.855], [-8.518, -7.353, -13.836], [-5.302, -1.694, -13.832], [-1.057, -1.692, -13.832], [-4.242, -7.352, -13.833], [-3.176, -9.36, -13.818], [-3.181, -5.462, -13.841], [-6.38, -7.338, -13.816], [-3.18, -1.75, -13.733], [-5.192, -2.982, -12.135], [-1.173, -2.98, -12.135], [-4.29, -0.972, -12.058], [-2.069, -0.973, -12.058], [-7.465, -6.735, -12.059], [-5.29, -6.732, -12.057], [-8.516, -8.628, -12.052], [-4.242, -8.63, -12.053], [-6.381, -1.03, -12.028], [-6.376, -8.675, -12.033], [-3.166, -6.74, -11.995], [-4.799, -0.033, -10.265], [-1.608, -0.028, -10.267], [-1.585, -3.651, -10.186], [-8.011, -5.906, -10.178], [-4.817, -3.655, -10.182], [-4.805, -5.91, -10.17], [-6.408, -0.025, -9.128], [-6.409, -9.601, -9.114], [-3.202, -3.298, -9.085], [-3.202, -6.303, -9.063], [-6.407, -3.319, -9.04], [-6.408, -6.303, -9.038], [-3.202, -7.987, -8.019], [-3.201, -1.631, -8.011], [-6.407, -7.978, -8.003], [-6.409, -1.642, -7.999], [-3.201, -4.799, -7.825], [-6.408, -4.807, -7.803], [-4.802, -7.996, -6.85], [-8.013, -7.997, -6.85], [-4.803, -1.618, -6.848], [-1.602, -1.619, -6.846], [-4.8, -4.804, -6.717], [-1.605, -4.805, -6.715], [-1.603, -3.185, -5.646], [-4.806, -9.615, -5.713], [-4.803, -3.184, -5.646], [-8.01, -9.615, -5.714], [-8.015, -6.429, -5.65], [-4.802, -6.428, -5.65], [-6.408, -6.42, -4.525], [-6.408, -3.192, -4.522], [-3.204, -6.421, -4.52], [-3.203, -3.192, -4.519], [-6.408, -9.612, -4.56], [-3.203, -9.613, -4.56], [-6.409, -4.807, -3.399], [-6.409, -1.602, -3.399], [-3.205, -4.807, -3.399], [-3.205, -1.602, -3.399], [-6.409, -8.012, -3.399], [-3.205, -8.012, -3.399], [-4.807, -8.012, -2.266], [-4.807, -4.807, -2.266], [-8.012, -8.012, -2.266], [-1.602, -4.807, -2.266], [-1.602, -1.602, -2.266], [-4.807, -1.602, -2.266], [-4.807, -6.409, -1.133], [-4.807, -3.205, -1.133], [-8.012, -6.409, -1.133], [-1.602, -3.205, -1.133], [-1.602, 0.0, -1.133], [-4.807, 0.0, -1.133], [0.0, 0.0, 0.0], [-3.205, -6.409, 0.0], [-3.205, 0.0, 0.0], [-6.409, -6.409, 0.0], [-6.409, -3.205, 0.0], [-3.205, -3.205, 0.0], [-3.205, -8.012, 1.133], [-3.205, -4.807, 1.133], [-6.409, -8.012, 1.133], [-6.409, -4.807, 1.133], [-6.409, -1.602, 1.133], [-3.205, -1.602, 1.133], [-4.807, -1.602, 2.266], [-8.012, -8.012, 2.266], [-1.602, -1.602, 2.266], [-4.807, -8.012, 2.266], [-4.807, -4.807, 2.266], [-1.602, -4.807, 2.266], [-8.012, -9.614, 3.399], [-8.012, -6.409, 3.399], [-4.807, -9.614, 3.399], [-4.807, -6.409, 3.399], [-4.807, -3.205, 3.399], [-1.602, -3.205, 3.399], [-3.201, -3.211, 4.535], [-3.205, -0.0, 4.535], [-6.413, -3.21, 4.535], [-0.0, 0.001, 4.534], [-3.201, -6.404, 4.533], [-6.413, -6.403, 4.533], [-3.2, -1.61, 5.663], [-6.414, -8.004, 5.661], [-6.416, -1.609, 5.663], [-3.202, -8.004, 5.662], [-3.185, -4.809, 5.684], [-6.432, -4.808, 5.683], [-4.809, -4.811, 6.761], [-4.808, -1.567, 6.779], [-4.809, -8.047, 6.782], [-8.012, -7.95, 6.801], [-1.603, -1.66, 6.81], [-8.012, -4.808, 6.895], [-4.81, -3.192, 7.856], [-4.81, -6.43, 7.865], [-8.013, -9.526, 7.893], [-1.604, -0.082, 7.904], [-1.606, -3.208, 8.071], [-8.015, -6.41, 8.071], [-6.415, -9.604, 9.025], [-3.202, -9.603, 9.024], [-6.308, -3.215, 9.108], [-3.312, -3.217, 9.108], [-3.306, -6.408, 9.116], [-6.315, -6.408, 9.116], [-5.974, -1.544, 10.156], [-3.648, -1.545, 10.157], [-6.028, -8.061, 10.192], [-3.593, -8.061, 10.193], [-5.939, -4.817, 10.216], [-3.681, -4.818, 10.217], [-4.809, -8.74, 12.026], [-0.541, -1.076, 12.036], [-2.668, -1.075, 12.036], [-6.939, -8.623, 12.044], [-9.09, -8.623, 12.044], [-4.81, -1.034, 12.062], [-6.635, -4.63, 12.18], [-2.984, -4.632, 12.183], [-1.605, -3.017, 12.245], [-4.812, -3.61, 13.799], [-8.016, -9.276, 13.829], [-3.736, -9.325, 13.848], [-5.888, -9.326, 13.849], [-8.014, -5.509, 13.872], [-4.813, -7.4, 13.868], [-6.94, -7.378, 13.901], [-2.686, -7.378, 13.9], [-3.778, -1.642, 13.918], [-5.843, -1.642, 13.919], [-1.606, -1.658, 13.95], [-5.874, -5.489, 13.977], [-3.746, -5.488, 13.978], [-2.708, -3.596, 13.991], [-6.915, -3.598, 13.992], [-6.947, -8.661, 15.703], [-9.085, -8.661, 15.702], [-4.811, -0.949, 15.707], [-4.811, -8.668, 15.687], [-0.535, -0.97, 15.708], [-5.873, -2.889, 15.688], [-2.678, -0.97, 15.707], [-1.607, -2.894, 15.771], [-6.952, -4.832, 15.754], [-3.75, -2.889, 15.687], [-2.671, -4.831, 15.755], [-8.017, -6.753, 15.693], [-4.812, -4.816, 15.727], [-3.746, -6.754, 15.706], [-5.879, -6.754, 15.706], [-6.948, -7.421, 17.503], [-2.675, -7.421, 17.5], [-8.016, -9.341, 17.479], [-4.811, -7.427, 17.495], [-3.743, -9.341, 17.488], [-5.88, -1.654, 17.495], [-5.88, -9.341, 17.486], [-1.607, -1.648, 17.506], [-6.946, -3.578, 17.509], [-3.743, -1.653, 17.495], [-2.677, -3.578, 17.509], [-8.016, -5.502, 17.508], [-4.812, -3.58, 17.493], [-3.746, -5.506, 17.522], [-5.876, -5.506, 17.521], [-6.948, -8.666, 19.273], [-9.084, -8.666, 19.269], [-4.811, -0.974, 19.268], [-4.811, -8.667, 19.269], [-0.538, -0.974, 19.275], [-5.879, -2.899, 19.275], [-2.676, -0.975, 19.269], [-1.607, -2.9, 19.284], [-6.948, -4.822, 19.295], [-3.743, -2.9, 19.275], [-2.675, -4.823, 19.294], [-8.015, -6.745, 19.288], [-4.811, -4.823, 19.295], [-3.744, -6.746, 19.293], [-5.879, -6.746, 19.291], [-6.948, -7.424, 21.088], [-2.675, -7.423, 21.07], [-8.017, -9.351, 21.039], [-4.812, -7.422, 21.068], [-3.744, -9.349, 21.049], [-5.882, -1.661, 21.053], [-5.881, -9.351, 21.039], [-1.607, -1.66, 21.055], [-6.948, -3.582, 21.069], [-3.744, -1.66, 21.051], [-2.674, -3.582, 21.067], [-8.017, -5.503, 21.071], [-4.812, -3.582, 21.064], [-3.744, -5.501, 21.078], [-5.879, -5.503, 21.072], [-6.95, -8.676, 22.842], [-9.087, -8.676, 22.815], [-4.812, -0.996, 22.822], [-4.813, -8.675, 22.814], [-0.541, -0.983, 22.851], [-5.88, -2.897, 22.842], [-2.678, -0.996, 22.822], [-1.606, -2.897, 22.843], [-6.948, -4.812, 22.866], [-3.743, -2.9, 22.84], [-2.676, -4.818, 22.863], [-8.016, -6.746, 22.873], [-4.811, -4.818, 22.863], [-3.744, -6.747, 22.871], [-5.882, -6.746, 22.873]]}, "structure_relaxed_in_r2scan": {"lattice_angstrom": [[-6.409, 0.0, 0.0], [-3.205, -9.614, 0.0], [-0.558, 3.86, 38.528]], "species": ["Be", "Be", "Be", "Be", "Be", "Be", "Be", "Be", "Be", "Be", "Be", "Be", "Be", "Be", "Be", "Be", "Be", "Be", "Be", "Be", "Be", "Be", "Be", "Be", "Be", "Be", "P", "P", "P", "P", "P", "P", "B", "B", "B", "B", "B", "B", "P", "P", "P", "P", "P", "P", "B", "B", "B", "B", "B", "B", "P", "P", "P", "P", "P", "P", "B", "B", "B", "B", "B", "B", "P", "P", "P", "P", "P", "P", "B", "B", "B", "B", "B", "B", "P", "P", "P", "P", "P", "P", "B", "B", "B", "B", "B", "B", "P", "P", "P", "P", "P", "P", "B", "B", "B", "B", "B", "B", "P", "P", "P", "P", "P", "P", "B", "B", "B", "B", "B", "B", "P", "P", "P", "P", "P", "P", "B", "B", "B", "B", "B", "B", "P", "P", "P", "P", "P", "P", "B", "B", "B", "B", "B", "B", "P", "P", "P", "P", "P", "P", "Be", "Be", "Be", "Be", "Be", "Be", "Be", "Be", "P", "Be", "Be", "Be", "Be", "Be", "Be", "Be", "Be", "Be", "Be", "Be", "Be", "Be", "Be", "Be", "Be", "Be", "Be", "Be", "Be", "Be", "Be", "Be", "Be", "Be", "Be", "Be", "Be", "Be", "Be", "Be", "Be", "Be", "Be", "Be", "Be", "Be", "Be", "Be", "Be", "Be", "Be", "Be", "Be", "Be", "Be", "Be", "Be", "Be", "Be", "Be", "Be", "Be", "Be", "Be", "Be", "Be", "Be", "Be", "Be", "Be", "Be", "Be", "Be", "Be", "Be", "Be", "Be", "Be", "Be", "Be", "Be", "Be", "Be", "Be", "Be", "Be", "Be", "Be", "Be", "Be", "Be", "Be", "Be", "Be", "Be", "Be", "Be", "Be", "Be"], "cartesian_positions_angstrom": [[-2.115, -3.644, -13.97], [-4.264, -3.642, -13.966], [-5.331, -9.348, -13.859], [-7.45, -9.342, -13.858], [-5.318, -5.461, -13.835], [-6.388, -3.613, -13.865], [-7.464, -5.455, -13.837], [-8.521, -7.353, -13.824], [-5.304, -1.722, -13.812], [-1.064, -1.725, -13.814], [-4.265, -7.36, -13.829], [-3.189, -9.362, -13.824], [-3.187, -5.482, -13.855], [-6.389, -7.35, -13.824], [-3.18, -1.82, -13.679], [-5.16, -2.968, -12.152], [-1.233, -2.972, -12.155], [-4.28, -0.969, -12.044], [-2.086, -0.966, -12.045], [-7.478, -6.781, -12.047], [-5.306, -6.784, -12.049], [-8.517, -8.657, -12.079], [-4.266, -8.656, -12.063], [-6.389, -1.017, -12.018], [-6.393, -8.675, -12.111], [-3.192, -6.822, -12.082], [-4.8, -0.012, -10.262], [-1.591, -0.028, -10.254], [-1.574, -3.642, -10.179], [-7.981, -5.932, -10.158], [-4.828, -3.642, -10.176], [-4.829, -5.932, -10.161], [-6.401, -0.044, -9.118], [-6.402, -9.569, -9.121], [-3.2, -3.28, -9.102], [-3.203, -6.31, -9.088], [-6.406, -3.302, -9.037], [-6.405, -6.301, -9.019], [-3.2, -7.992, -8.022], [-3.202, -1.614, -8.019], [-6.407, -7.971, -7.984], [-6.401, -1.639, -7.986], [-3.202, -4.793, -7.851], [-6.407, -4.798, -7.802], [-4.796, -7.993, -6.847], [-8.017, -7.99, -6.844], [-4.798, -1.618, -6.842], [-1.603, -1.617, -6.848], [-4.795, -4.802, -6.723], [-1.611, -4.8, -6.723], [-1.609, -3.182, -5.651], [-4.806, -9.613, -5.714], [-4.797, -3.184, -5.65], [-8.009, -9.611, -5.713], [-8.018, -6.423, -5.652], [-4.797, -6.426, -5.654], [-6.408, -6.419, -4.527], [-6.408, -3.193, -4.526], [-3.204, -6.419, -4.518], [-3.203, -3.193, -4.516], [-6.407, -9.612, -4.557], [-3.204, -9.614, -4.558], [-6.409, -4.807, -3.399], [-6.409, -1.602, -3.399], [-3.205, -4.807, -3.399], [-3.205, -1.602, -3.399], [-6.409, -8.012, -3.399], [-3.205, -8.012, -3.399], [-4.807, -8.012, -2.266], [-4.807, -4.807, -2.266], [-8.012, -8.012, -2.266], [-1.602, -4.807, -2.266], [-1.602, -1.602, -2.266], [-4.807, -1.602, -2.266], [-4.807, -6.409, -1.133], [-4.807, -3.205, -1.133], [-8.012, -6.409, -1.133], [-1.602, -3.205, -1.133], [-1.602, 0.0, -1.133], [-4.807, 0.0, -1.133], [0.0, 0.0, 0.0], [-3.205, -6.409, 0.0], [-3.205, 0.0, 0.0], [-6.409, -6.409, 0.0], [-6.409, -3.205, 0.0], [-3.205, -3.205, 0.0], [-3.205, -8.012, 1.133], [-3.205, -4.807, 1.133], [-6.409, -8.012, 1.133], [-6.409, -4.807, 1.133], [-6.409, -1.602, 1.133], [-3.205, -1.602, 1.133], [-4.807, -1.602, 2.266], [-8.012, -8.012, 2.266], [-1.602, -1.602, 2.266], [-4.807, -8.012, 2.266], [-4.807, -4.807, 2.266], [-1.602, -4.807, 2.266], [-8.012, -9.614, 3.399], [-8.012, -6.409, 3.399], [-4.807, -9.614, 3.399], [-4.807, -6.409, 3.399], [-4.807, -3.205, 3.399], [-1.602, -3.205, 3.399], [-3.201, -3.211, 4.537], [-3.204, -0.0, 4.538], [-6.414, -3.21, 4.538], [-0.001, 0.001, 4.538], [-3.202, -6.404, 4.536], [-6.412, -6.403, 4.536], [-3.201, -1.611, 5.667], [-6.411, -8.003, 5.664], [-6.415, -1.609, 5.667], [-3.205, -8.002, 5.665], [-3.189, -4.808, 5.686], [-6.427, -4.807, 5.686], [-4.808, -4.811, 6.774], [-4.808, -1.572, 6.787], [-4.809, -8.044, 6.794], [-8.012, -7.957, 6.801], [-1.604, -1.649, 6.818], [-8.013, -4.804, 6.89], [-4.808, -3.192, 7.872], [-4.809, -6.431, 7.879], [-8.014, -9.534, 7.892], [-1.606, -0.072, 7.922], [-1.605, -3.203, 8.062], [-8.015, -6.407, 8.046], [-6.425, -9.598, 9.036], [-3.196, -9.601, 9.035], [-6.312, -3.21, 9.115], [-3.307, -3.208, 9.119], [-3.296, -6.419, 9.113], [-6.323, -6.418, 9.112], [-5.984, -1.543, 10.163], [-3.641, -1.54, 10.164], [-6.109, -8.056, 10.195], [-3.51, -8.059, 10.195], [-5.952, -4.821, 10.208], [-3.668, -4.821, 10.207], [-4.809, -8.783, 11.973], [-0.54, -1.052, 12.025], [-2.668, -1.061, 12.026], [-6.947, -8.622, 12.042], [-9.084, -8.633, 12.039], [-4.812, -0.999, 12.091], [-6.635, -4.646, 12.187], [-2.98, -4.657, 12.185], [-1.612, -3.033, 12.2], [-4.816, -3.626, 13.775], [-8.014, -9.28, 13.852], [-3.733, -9.321, 13.804], [-5.892, -9.323, 13.808], [-8.019, -5.509, 13.844], [-4.813, -7.398, 13.812], [-6.946, -7.376, 13.877], [-2.679, -7.375, 13.863], [-3.783, -1.668, 13.894], [-5.84, -1.663, 13.892], [-1.609, -1.66, 13.93], [-5.881, -5.501, 13.954], [-3.745, -5.498, 13.957], [-2.716, -3.614, 13.976], [-6.91, -3.612, 13.972], [-6.945, -8.66, 15.692], [-9.078, -8.663, 15.686], [-4.807, -0.95, 15.692], [-4.806, -8.673, 15.665], [-0.531, -0.972, 15.683], [-5.868, -2.895, 15.677], [-2.676, -0.971, 15.681], [-1.604, -2.902, 15.747], [-6.947, -4.828, 15.738], [-3.749, -2.895, 15.675], [-2.668, -4.832, 15.738], [-8.011, -6.751, 15.664], [-4.81, -4.817, 15.711], [-3.74, -6.764, 15.691], [-5.874, -6.763, 15.686], [-6.95, -7.417, 17.498], [-2.679, -7.416, 17.491], [-8.019, -9.338, 17.473], [-4.813, -7.422, 17.492], [-3.743, -9.338, 17.468], [-5.88, -1.653, 17.484], [-5.884, -9.338, 17.465], [-1.611, -1.646, 17.491], [-6.947, -3.575, 17.505], [-3.748, -1.654, 17.483], [-2.679, -3.576, 17.505], [-8.019, -5.495, 17.497], [-4.814, -3.579, 17.487], [-3.748, -5.5, 17.513], [-5.88, -5.501, 17.511], [-6.945, -8.668, 19.283], [-9.081, -8.668, 19.268], [-4.807, -0.976, 19.273], [-4.808, -8.671, 19.26], [-0.533, -0.978, 19.276], [-5.874, -2.898, 19.276], [-2.671, -0.978, 19.27], [-1.602, -2.901, 19.294], [-6.942, -4.822, 19.302], [-3.738, -2.901, 19.276], [-2.67, -4.825, 19.304], [-8.011, -6.746, 19.289], [-4.809, -4.827, 19.304], [-3.739, -6.748, 19.3], [-5.874, -6.748, 19.294], [-6.948, -7.424, 21.108], [-2.678, -7.42, 21.089], [-8.022, -9.345, 21.047], [-4.813, -7.419, 21.093], [-3.747, -9.344, 21.057], [-5.881, -1.652, 21.071], [-5.884, -9.345, 21.046], [-1.609, -1.651, 21.071], [-6.95, -3.574, 21.088], [-3.748, -1.651, 21.062], [-2.674, -3.571, 21.088], [-8.019, -5.497, 21.086], [-4.815, -3.576, 21.083], [-3.747, -5.497, 21.094], [-5.881, -5.498, 21.093], [-6.948, -8.67, 22.888], [-9.084, -8.671, 22.839], [-4.809, -0.996, 22.854], [-4.811, -8.675, 22.833], [-0.533, -0.983, 22.888], [-5.878, -2.898, 22.866], [-2.668, -1.001, 22.852], [-1.598, -2.896, 22.871], [-6.946, -4.813, 22.886], [-3.741, -2.901, 22.859], [-2.671, -4.821, 22.885], [-8.009, -6.744, 22.897], [-4.806, -4.823, 22.892], [-3.741, -6.746, 22.908], [-5.878, -6.75, 22.897]]}}], "notes_on_the_results": {"notes": ["in cells 1, 2, 3 and 4 the two interfaces together are rich in the semiconductor's anions, as the search could choose among a face's endings and add atoms; a real contact with fewer to draw on could have another barrier", "the search could add or remove atoms at the chemical potentials given, as if from a reservoir, and the interface energy includes what that gained; had the two crystals been their only source, with pure elements left over, the same cells would give 2.41 J/m², or less if those elements reacted in turn"]}, "run_times": ["structure search with the learned potential PET-MAD, 4 runs (169 to 267 atoms): 1,069 to 1,525 s each on 16 vCPUs (AMD EPYC, Intel Xeon).", "r²SCAN relaxation in our DFT code, 4 runs (169 to 267 atoms): 78 to 388 s each on 16 vCPUs (AMD EPYC, Intel Xeon).", "r²SCAN single point in our DFT code (169 atoms): 690 s on 16 vCPUs (AMD EPYC).", "r²SCAN single point in our DFT code, 3 runs (203 to 267 atoms): 122 to 203 s each on 16 vCPUs (AMD EPYC)."]}